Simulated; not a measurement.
{"formula": "InS", "space_group": "I4/mmm", "property": "Bader charges", "method": {"name": "r²SCAN, with Bader's analysis of the density", "program": "our DFT code", "known_error": "In our tests on over 100 crystals, our DFT code's and VASP's mean charges of an element differed by 0.01 e in the median, and by about 0.3 e at most, in perchlorates, where our DFT code's match a calculation with all the electrons."}, "notes": ["A Bader charge is not an oxidation state: in a salt it's usually smaller, and in an alloy it also counts how the atoms share the space.", "Our own script averages the atoms' charges, and gives any maximum of the density on a bond between two like atoms of a non-metal or metalloid to those atoms."], "caution": "The crystal's structure or ground state is in some doubt; see the notes after the results.", "values": {"mean_charges_e": {"In": 1.02, "S": -1.02}, "mean_basin_volumes_Å3": {"In": 19.3, "S": 25.3}}, "structure": {"cell": {"a": 3.98, "c": 11.274}, "sites": [["In", "4e", 0, 0, 0.1239], ["S", "4e", 0, 0, 0.3481]], "relaxed_in": "r²SCAN", "starting_structure": "a calculated one from the Materials Cloud three-dimensional crystals database, as copied in the data set Massive Atomic Diversity"}, "ground_state": {"method": "r²SCAN", "program": "our DFT code", "energy_above_hull_meV_per_atom": 44, "magnetic_order": "none"}, "notes_on_the_results": {"notes": ["The remaining notes are on the crystal's structure and ground state.", "The crystal lies 44 meV per atom above another structure of this formula, one built by analogy with a form of InSe, in space group P6_3/mmc.", "Another structure of this formula, a measured one (COD 1540925) in space group Pnnm, lies 39 meV per atom below the crystal.", "In r²SCAN, a gap as narrow as this crystal's is often half the real one, or less."]}, "run_times": {"this_property": ["Our DFT code, r²SCAN single point with Bader charges (4 atoms, 400 k-points): 3 s on 4 vCPUs (AMD EPYC)."]}}